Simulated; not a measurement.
{"formula": "KTl2GaF6", "space_group": "Fm-3m", "property": "electric field gradients and quadrupole couplings", "method": {"name": "r²SCAN", "program": "dft", "known_error": "In our tests on 74 crystals, 83 quadrupole couplings of various elements lay typically 10% from the measured ones, and within 25% four times in five, though small ones can be far off."}, "notes": ["The gradients are for atoms at rest. Vzz is the tensor's principal value of largest size.", "Spin–orbit coupling is left out, which can move the gradients at and beside Tl. In our tests it moved some heavy elements' by next to nothing, and Bi's in Bi₂Se₃ by over half.", "The remaining notes are on the crystal's structure and ground state.", "Without spin–orbit coupling, the gap in r²SCAN of a halide of Tl or Pb is typically about 10% too narrow.", "With spin–orbit coupling a gap in r²SCAN is usually too narrow, so it needn't be nearer the real one than the gap without."], "structure": {"cell": {"a": 8.78}, "sites": [["K", "4a", 0, 0, 0], ["Tl", "8c", 0.25, 0.25, 0.25], ["Ga", "4b", 0.5, 0.5, 0.5], ["F", "24e", 0.2843, 0, 0]], "relaxed_in": "r²SCAN", "starting_structure": "a calculated one from the Materials Project"}, "values": {"sites": {"K": {"Vzz_1e21_V_per_m2": 0.0}, "Tl": {"Vzz_1e21_V_per_m2": 0.0}, "Ga": {"Vzz_1e21_V_per_m2": 0.0}, "F": {"Vzz_1e21_V_per_m2": 6.85, "asymmetry": 0.0, "Vzz_axis": "along ⟨100⟩ (towards a neighbouring Ga)"}}}, "ground_state": {"method": "r²SCAN", "program": "dft", "energy_above_hull_meV_per_atom": 9, "magnetic_order": "none"}, "notes_on_the_results": {"notes": ["Among the atoms of F, Vzz lies along 3 different directions.", "By Löwdin's projections, F's p orbital along the axis of Vzz holds 1.83 electrons, and the two across it 1.92 each on average. These counts move charge from anions to cations, so they compare only between sites with like neighbours, and to about 0.03 electron. In our tests an imbalance of under 0.2 electron followed the gradient poorly.", "The remaining notes are on the crystal's structure and ground state.", "The crystal lies 9 meV per atom above another structure of this formula, one built by analogy with a form of Rb₂KGaF₆, in space group I4/m."]}, "run_times": {"this_property": ["r²SCAN single point with electric field gradients (10 atoms, 6×6×6 k-mesh): 8 s on 4 vCPUs (Intel Xeon).", "r²SCAN single point (10 atoms, 6×6×6 k-mesh): 8 s on 4 vCPUs (Intel Xeon).", "Together these used 64 vCPU-seconds."]}}